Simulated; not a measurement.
{"series": "on hydroxylated rutile SnO₂(110), with 4.7 terminal OH and 4.7 bridging OH per nm²: first MMe₃ binds at O–H and loses Me as CH₄; and in this step the grafted group loses Me as CH₄ to another O–H", "what_changes": "the central atom M", "about": "These values are gathered from the members' own records, and the series may have further members that aren't given here. A pair of members is compared in the methods that have both. The methods disagree on it if two put it in opposite orders, each by more than any stated margin, and it's otherwise too close to tell if one is within that margin. Signs are counted likewise. A percentage is null where the mean size is within the margin. Agreement between methods doesn't show that they're right.", "quantities": [{"quantity": "the barrier from the lowest earlier minimum on the surface to the saddle, in eV", "methods_and_checks": ["Plane-wave PAW DFT on slabs in the DFT code, with no zero-point terms. A learned potential proposed the structures, r²SCAN+rVV10 converged them, and any other method is a single point on those. This sort of step missed our check against measurements. Against 4 measured apparent activation energies, of silanes with silica's OH and of water with Al–CH₃, with zero-point terms added, r²SCAN+rVV10 was off by 0.27 eV on average (31% of their mean size), and too low in 2. On the same structures the error was 0.26 eV (30%) in HSE06-D3(BJ), 0.28 eV (33%) in rev-vdW-DF2, 0.48 eV (56%) in RPBE. Of 5 differences over 0.3 eV between those cases, r²SCAN+rVV10 had the right sign in 3, and was off by 0.45 eV (55%) on average. One reference was measured in supercritical CO₂, and one is our slope through two measured rates. No barrier of a metal precursor, or on a nitride, was checked. As a rough test of energies, one molecule's ligand exchanges in r²SCAN+rVV10 released this share of a whole cycle's measured heat, which includes the film's condensation: 72% for Al₂O₃. RPBE has no dispersion term, so can put a state that dispersion binds, as it does a large adsorbed molecule, far too high. The methods' agreement is therefore also counted without it."], "members": [{"member": "Ga", "note": "Its own record lists a doubt.", "r²SCAN+rVV10": 1.28, "HSE06-D3(BJ)": 1.36, "rev-vdW-DF2": 1.22, "RPBE": 1.23, "ωB97M-V": 1.48}, {"member": "In", "r²SCAN+rVV10": 1.13, "HSE06-D3(BJ)": 1.28, "rev-vdW-DF2": 1.13, "RPBE": 1.14, "ωB97M-V": 1.37}], "agreement": {"margin": 0.03, "all methods but RPBE": {"on_each_member's_sign": {"agree": 2, "disagree": 0}, "on_each_pair's_order": {"agree": 1, "disagree": 0}}, "all methods": {"on_each_member's_sign": {"agree": 2, "disagree": 0}, "on_each_pair's_order": {"agree": 1, "disagree": 0}}, "HSE06-D3(BJ) against r²SCAN+rVV10": {"on_each_member's_sign": {"agree": 2, "disagree": 0}, "on_each_pair's_order": {"agree": 1, "disagree": 0}, "mean_difference": 0.115, "mean_absolute_difference_as_percent_of_the_mean_size": 9.5, "mean_absolute_difference_in_changes_between_members_as_percent_of_their_mean_size": 46.7}, "rev-vdW-DF2 against r²SCAN+rVV10": {"on_each_member's_sign": {"agree": 2, "disagree": 0}, "on_each_pair's_order": {"agree": 1, "disagree": 0}, "mean_difference": -0.03, "mean_absolute_difference_as_percent_of_the_mean_size": 2.5, "mean_absolute_difference_in_changes_between_members_as_percent_of_their_mean_size": 40.0}, "ωB97M-V against r²SCAN+rVV10": {"on_each_member's_sign": {"agree": 2, "disagree": 0}, "on_each_pair's_order": {"agree": 1, "disagree": 0}, "mean_difference": 0.22, "mean_absolute_difference_as_percent_of_the_mean_size": 18.3, "mean_absolute_difference_in_changes_between_members_as_percent_of_their_mean_size": 26.7}, "RPBE against r²SCAN+rVV10": {"on_each_member's_sign": {"agree": 2, "disagree": 0}, "on_each_pair's_order": {"agree": 1, "disagree": 0}, "mean_difference": -0.02, "mean_absolute_difference_as_percent_of_the_mean_size": 2.5, "mean_absolute_difference_in_changes_between_members_as_percent_of_their_mean_size": 40.0}}}, {"quantity": "the largest rise on the whole way from the reactants to the products, any desorption included, in eV", "methods_and_checks": ["Plane-wave PAW DFT on slabs in the DFT code, with no zero-point terms. A learned potential proposed the structures, r²SCAN+rVV10 converged them, and any other method is a single point on those. This sort of step missed our check against measurements. Against 4 measured apparent activation energies, of silanes with silica's OH and of water with Al–CH₃, with zero-point terms added, r²SCAN+rVV10 was off by 0.27 eV on average (31% of their mean size), and too low in 2. On the same structures the error was 0.26 eV (30%) in HSE06-D3(BJ), 0.28 eV (33%) in rev-vdW-DF2, 0.48 eV (56%) in RPBE. Of 5 differences over 0.3 eV between those cases, r²SCAN+rVV10 had the right sign in 3, and was off by 0.45 eV (55%) on average. One reference was measured in supercritical CO₂, and one is our slope through two measured rates. No barrier of a metal precursor, or on a nitride, was checked. As a rough test of energies, one molecule's ligand exchanges in r²SCAN+rVV10 released this share of a whole cycle's measured heat, which includes the film's condensation: 72% for Al₂O₃. RPBE has no dispersion term, so can put a state that dispersion binds, as it does a large adsorbed molecule, far too high. The methods' agreement is therefore also counted without it."], "members": [{"member": "Ga", "note": "Its own record lists a doubt.", "r²SCAN+rVV10": 1.28, "HSE06-D3(BJ)": 1.36, "rev-vdW-DF2": 1.22, "RPBE": 1.23, "ωB97M-V": 1.48}, {"member": "In", "r²SCAN+rVV10": 1.13, "HSE06-D3(BJ)": 1.28, "rev-vdW-DF2": 1.13, "RPBE": 1.14, "ωB97M-V": 1.37}], "agreement": {"margin": 0.03, "all methods but RPBE": {"on_each_member's_sign": {"agree": 2, "disagree": 0}, "on_each_pair's_order": {"agree": 1, "disagree": 0}}, "all methods": {"on_each_member's_sign": {"agree": 2, "disagree": 0}, "on_each_pair's_order": {"agree": 1, "disagree": 0}}, "HSE06-D3(BJ) against r²SCAN+rVV10": {"on_each_member's_sign": {"agree": 2, "disagree": 0}, "on_each_pair's_order": {"agree": 1, "disagree": 0}, "mean_difference": 0.115, "mean_absolute_difference_as_percent_of_the_mean_size": 9.5, "mean_absolute_difference_in_changes_between_members_as_percent_of_their_mean_size": 46.7}, "rev-vdW-DF2 against r²SCAN+rVV10": {"on_each_member's_sign": {"agree": 2, "disagree": 0}, "on_each_pair's_order": {"agree": 1, "disagree": 0}, "mean_difference": -0.03, "mean_absolute_difference_as_percent_of_the_mean_size": 2.5, "mean_absolute_difference_in_changes_between_members_as_percent_of_their_mean_size": 40.0}, "ωB97M-V against r²SCAN+rVV10": {"on_each_member's_sign": {"agree": 2, "disagree": 0}, "on_each_pair's_order": {"agree": 1, "disagree": 0}, "mean_difference": 0.22, "mean_absolute_difference_as_percent_of_the_mean_size": 18.3, "mean_absolute_difference_in_changes_between_members_as_percent_of_their_mean_size": 26.7}, "RPBE against r²SCAN+rVV10": {"on_each_member's_sign": {"agree": 2, "disagree": 0}, "on_each_pair's_order": {"agree": 1, "disagree": 0}, "mean_difference": -0.02, "mean_absolute_difference_as_percent_of_the_mean_size": 2.5, "mean_absolute_difference_in_changes_between_members_as_percent_of_their_mean_size": 40.0}}}, {"quantity": "the reaction energy, in eV", "methods_and_checks": ["Plane-wave PAW DFT on slabs in the DFT code, with no zero-point terms. A learned potential proposed the structures, r²SCAN+rVV10 converged them, and any other method is a single point on those. This sort of step missed our check against measurements. Against 4 measured apparent activation energies, of silanes with silica's OH and of water with Al–CH₃, with zero-point terms added, r²SCAN+rVV10 was off by 0.27 eV on average (31% of their mean size), and too low in 2. On the same structures the error was 0.26 eV (30%) in HSE06-D3(BJ), 0.28 eV (33%) in rev-vdW-DF2, 0.48 eV (56%) in RPBE. Of 5 differences over 0.3 eV between those cases, r²SCAN+rVV10 had the right sign in 3, and was off by 0.45 eV (55%) on average. One reference was measured in supercritical CO₂, and one is our slope through two measured rates. No barrier of a metal precursor, or on a nitride, was checked. As a rough test of energies, one molecule's ligand exchanges in r²SCAN+rVV10 released this share of a whole cycle's measured heat, which includes the film's condensation: 72% for Al₂O₃. RPBE has no dispersion term, so can put a state that dispersion binds, as it does a large adsorbed molecule, far too high. The methods' agreement is therefore also counted without it."], "members": [{"member": "Ga", "note": "Its own record lists a doubt.", "r²SCAN+rVV10": 0.28, "HSE06-D3(BJ)": 0.39, "rev-vdW-DF2": 0.18, "RPBE": -0.24, "ωB97M-V": 0.38}, {"member": "In", "r²SCAN+rVV10": -0.35, "HSE06-D3(BJ)": -0.2, "rev-vdW-DF2": -0.33, "RPBE": -0.69, "ωB97M-V": -0.25}], "agreement": {"margin": 0.03, "all methods but RPBE": {"on_each_member's_sign": {"agree": 2, "disagree": 0}, "on_each_pair's_order": {"agree": 1, "disagree": 0}}, "all methods": {"on_each_member's_sign": {"agree": 1, "disagree": 1}, "on_each_pair's_order": {"agree": 1, "disagree": 0}}, "HSE06-D3(BJ) against r²SCAN+rVV10": {"on_each_member's_sign": {"agree": 2, "disagree": 0}, "on_each_pair's_order": {"agree": 1, "disagree": 0}, "mean_difference": 0.13, "mean_absolute_difference_as_percent_of_the_mean_size": 41.3, "mean_absolute_difference_in_changes_between_members_as_percent_of_their_mean_size": 6.3}, "rev-vdW-DF2 against r²SCAN+rVV10": {"on_each_member's_sign": {"agree": 2, "disagree": 0}, "on_each_pair's_order": {"agree": 1, "disagree": 0}, "mean_difference": -0.04, "mean_absolute_difference_as_percent_of_the_mean_size": 19.0, "mean_absolute_difference_in_changes_between_members_as_percent_of_their_mean_size": 19.0}, "ωB97M-V against r²SCAN+rVV10": {"on_each_member's_sign": {"agree": 2, "disagree": 0}, "on_each_pair's_order": {"agree": 1, "disagree": 0}, "mean_difference": 0.1, "mean_absolute_difference_as_percent_of_the_mean_size": 31.7, "mean_absolute_difference_in_changes_between_members_as_percent_of_their_mean_size": 0.0}, "RPBE against r²SCAN+rVV10": {"on_each_member's_sign": {"agree": 1, "disagree": 1}, "on_each_pair's_order": {"agree": 1, "disagree": 0}, "mean_difference": -0.43, "mean_absolute_difference_as_percent_of_the_mean_size": 136.5, "mean_absolute_difference_in_changes_between_members_as_percent_of_their_mean_size": 28.6}}}]}